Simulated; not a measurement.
{"formula": "Mo3Se2S4", "space_group": "P3m1", "property": "spin–orbit splittings at the band edges", "method": {"name": "r²SCAN with spin–orbit coupling", "program": "dft", "known_error": "In our tests on 11 semiconductors with no atom heavier than tellurium, r²SCAN's split-off energies were typically 5% under the measured ones (in Carrier and Wei, arXiv:cond-mat/0403409), while its gaps are usually too narrow, and its spin splittings have had only one test against measurement (Sakano et al., arXiv:1205.3005)."}, "notes": ["The bands, and so the gap, were made self-consistent with spin–orbit coupling, with no atom moved."], "caution": "The crystal's structure or ground state is in some doubt; see the notes after the results.", "values": {"r²SCAN_gap_without_the_coupling_eV": 0.84, "r²SCAN_gap_with_the_coupling_eV": 0.8, "valence_top_at": "H", "conduction_bottom_at": "H", "valence_spin_splitting_meV": 180, "conduction_spin_splitting_meV": 3}, "structure": {"cell": {"a": 3.214, "c": 19.581}, "sites": [["Mo", "1a", 0, 0, 0], ["Mo", "1a", 0, 0, 0.3572], ["Mo", "1b", "1/3", "2/3", 0.673], ["Se", "1b", "1/3", "2/3", 0.0863], ["Se", "1b", "1/3", "2/3", 0.9137], ["S", "1a", 0, 0, 0.5942], ["S", "1a", 0, 0, 0.7518], ["S", "1b", "1/3", "2/3", 0.2785], ["S", "1b", "1/3", "2/3", 0.436]], "relaxed_in": "r²SCAN+rVV10", "starting_structure": "a calculated one from the Alexandria database"}, "ground_state": {"method": "r²SCAN+rVV10", "program": "dft", "energy_above_hull_meV_per_atom": 20, "magnetic_order": "none"}, "notes_on_the_results": {"notes": ["Without the coupling, neither edge is a threefold level that lies clear of the other bands, so no split-off energy is given.", "Spins at the valence edge: the band's two branches lie 179 meV apart, with their spins along [0 0 1]. The edge is a valley away from the k-points at which time reversal makes them meet, so it has no linear coefficient.", "Spins at the conduction edge: the band's two branches lie 3.1 meV apart. The edge is a valley away from the k-points at which time reversal makes them meet, so it has no linear coefficient.", "The remaining notes are on the crystal's structure and ground state.", "At its size, the gap in r²SCAN+rVV10 is typically 20 to 40% too narrow, by our tests, and can be under half the real one."]}, "run_times": {"this_property": ["r²SCAN single point, 2 runs (9 atoms): 11 s (288 k-points) and 12 s (98 k-points) on 4 vCPUs (AMD EPYC).", "r²SCAN single point with band energies (9 atoms, 200 k-points, bands at 122 k-points): 13 s on 16 vCPUs (AMD EPYC).", "r²SCAN single point with band energies, 2 runs (9 atoms, 200 k-points): 16 s (bands at 50 k-points) and 19 s (bands at 30 k-points) on 4 vCPUs (AMD EPYC).", "r²SCAN+SOC single point with band energies (9 atoms, 144 k-points, with a search for the band edges over many further k-points): 31 s on 16 vCPUs (AMD EPYC).", "Together these used 16 vCPU-minutes."]}}